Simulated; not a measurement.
{"formula": "SrCd2Sb2", "space_group": "P-3m1", "property": "an insulator's gap by GW with its levels iterated, and r²SCAN's screening held", "method": {"name": "evGW₀, starting from the crystal as relaxed in r²SCAN+rVV10", "program": "VASP 6.6.1; our DFT code", "as_run": ["evGW₀, by VASP on top of our DFT code's G₀W₀, on the structure that r²SCAN+rVV10 relaxed in our DFT code, without spin–orbit coupling or phonons. The levels in G are iterated, while the orbitals and the screening stay r²SCAN's."], "by_quantity": ["band gap, least direct gap: evGW₀"], "in_general": "The quasiparticle levels are put back into the Green's function until they reproduce themselves, while the orbitals and the screening stay r²SCAN's. That suits s and p semiconductors, and fails where r²SCAN's bands are poor. Spin–orbit coupling and phonons are left out. On nine simple solids it missed measured gaps, with phonons' effect removed, by 0.1 eV on average and 0.4 at worst. Our DFT code calculates the first step and VASP the further cycles. Our own scripts extrapolate the first step in plane waves and k-points, add the cycles' change, and interpolate onto denser bands."}, "notes": ["evGW₀, by VASP on top of our DFT code's G₀W₀, on the structure that r²SCAN+rVV10 relaxed in our DFT code, without spin–orbit coupling or phonons. The levels in G are iterated, while the orbitals and the screening stay r²SCAN's."], "values": {"band_gap_by_evGW₀_in_eV": 0.72, "least_direct_gap_by_evGW₀_in_eV": 0.76}, "structure": {"cell": {"a": 4.723, "c": 7.816}, "sites": [["Sr", "1a", 0, 0, 0], ["Cd", "2d", "1/3", "2/3", 0.3691], ["Sb", "2d", "1/3", "2/3", 0.7496]], "relaxed_in": "r²SCAN+rVV10", "starting_structure": "a measured one from the Crystallography Open Database"}, "notes_on_the_results": {"notes": ["Band gap by evGW₀: 0.72 eV, indirect, from Γ to a point near k = (0, 0, 0.18). At their nearest, the two edges' k-points lie 0.15 Å⁻¹ apart. The least direct gap is 0.76 eV, at Γ. Here k is in the reciprocal axes of the conventional cell.", "Between the two edge states r²SCAN gives a gap of 0.39 eV, one step of GW from it gives 0.68 and evGW₀ gives 0.72.", "One step keeps only the share Z of the correction, 0.76 at the top and 0.77 at the bottom, and iterating the levels restores part of the rest.", "Convergence: the first step is our DFT code's, extrapolated in its k-mesh and basis, with a remainder that is fitted to higher cutoffs in small cells. What the cycles add to it is VASP's, on 32 k-points with the screening cut off at 100 eV. The numerical error is about ±0.09 eV, its largest part from the first step's extrapolations.", "Spin–orbit coupling narrows r²SCAN's gap by 0.21 eV, which isn't included."], "on_the_method": {"caveats": ["The numerical error is about ±0.09 eV, its largest part from the first step's extrapolations."], "uncertainty_of_the_calculation": {"band gap": "0.09 eV"}}}, "run_times": {"this_calculation": ["Our DFT code, G₀W₀@r²SCAN quasiparticle energies with their ground state, 5 runs (5 atoms): from 8 s (4 k-points, 383 bands, 100 eV screening cutoff) to 35 s (4 k-points, 1,484 bands, 260 eV screening cutoff) on 4 vCPUs (Intel Xeon), summing to 1.7 min.", "Our DFT code, G₀W₀@r²SCAN quasiparticle energies with their ground state (5 atoms, 108 k-points, 383 bands, 100 eV screening cutoff): 21 s on 16 vCPUs (Intel Xeon).", "Our DFT code, r²SCAN+rVV10 single point with band energies (5 atoms, 196 k-points, bands at 25 k-points): 13 s on 4 vCPUs (Intel Xeon).", "Our DFT code, r²SCAN single point, 2 runs (5 atoms): 5 s (75 k-points) and 6 s (288 k-points) on 4 vCPUs (AMD EPYC).", "Our DFT code, r²SCAN single point with band energies, 7 runs (5 atoms): from 6 s (196 k-points, bands at 18 k-points) to 13 s (196 k-points, bands at 117 k-points) on 4 vCPUs, summing to 56 s.", "Our DFT code, r²SCAN+SOC single point with band energies (5 atoms, 144 k-points, with a search for the band edges over many further k-points): 14 s on 16 vCPUs (Intel Xeon).", "Our DFT code, r²SCAN+SOC single point with band energies (5 atoms, 144 k-points, bands at 8 k-points): 21 s on 4 vCPUs (Intel Xeon)."]}}